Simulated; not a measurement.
{"formula": "BaW2O4(PO4)2", "space_group": "P2_1/c", "property": "refractive index and optical absorption", "method": {"name": "r²SCAN by independent particles, moved to HSE06's gap, without excitons, local fields, phonons or spin–orbit coupling", "program": "dft", "known_error": "In our tests on 54 crystals with direct gaps over 1.2 eV, it missed the refractive index measured below the gap by 3% on average, while Abbe numbers were about a quarter too high, and absorption near the edge was often only half the measured."}, "notes": ["If p, d or f levels of W form a band edge, spin–orbit coupling mixes them, which can brighten a weak or forbidden transition, though not one that parity forbids.", "The onsets share the error of HSE06's gap. In our tests on 35 oxides of early transition metals to which it gave over 4 eV, HSE06's gap was always wider than the measured one, mostly an edge of absorption, by 1.0 eV on average.", "Coordinates of k are in the reciprocal axes of the conventional cell.", "The remaining notes are on the crystal's structure and ground state.", "In a wide-gap oxide of Ti, V, Nb, Ta, Mo or W, the gap in r²SCAN is typically 0 to 15% below the measured edge of absorption, by our tests."], "caution": "Some of these results are doubtful; see the notes after them.", "structure": {"cell": {"a": 6.377, "b": 7.195, "c": 10.09, "beta": 94.71}, "sites": [["Ba", "2a", 0, 0, 0], ["W", "4e", 0.2678, 0.0298, 0.6739], ["P", "4e", 0.2384, 0.058, 0.3459], ["O", "4e", 0.0458, 0.5722, 0.8197], ["O", "4e", 0.2242, 0.1635, 0.4762], ["O", "4e", 0.2295, 0.686, 0.1006], ["O", "4e", 0.2471, 0.183, 0.2237], ["O", "4e", 0.3083, 0.5279, 0.3398], ["O", "4e", 0.4365, 0.567, 0.855]], "relaxed_in": "r²SCAN", "starting_structure": "a guess, made by putting other elements into another crystal's structure, and relaxing or resizing it with learned potentials"}, "values": {"refractive_index_at_long_wavelengths": 1.85, "electronic_permittivity": 3.43, "refractive_index_at_589_nm": 1.89, "refractive_index_at_589_nm_by_polarisation": {"at 3° from a": 1.81, "along b": 1.88, "nearly perpendicular to the ab plane": 1.97}, "birefringence_at_long_wavelengths": 0.142, "birefringence_at_589_nm": 0.153, "abbe_number": 38, "onset_of_direct_absorption_at_1_per_μm_eV": 5.39, "onset_above_band_gap_eV": 0.05, "onset_of_direct_absorption_at_10_per_μm_eV": 5.76, "direct_absorption_at_589_nm_per_μm": 0, "efficiency_of_an_ideal_solar_cell_0.5_μm_thick_by_direct_absorption_percent": 0.0}, "ground_state": {"method": "r²SCAN", "program": "dft", "energy_above_hull_meV_per_atom": 0, "magnetic_order": "none"}, "notes_on_the_results": {"notes": ["Every transition is moved up by 1.17 eV, which makes the least direct gap 5.39 eV, as in HSE06. The band gap in HSE06 is 5.35 eV, and without phonons nothing is absorbed between the two.", "The transition across r²SCAN's least direct gap, at a point near k = (0.43, 0.38, −0.14), is weak: its Kane energy 2|p|²/m is 0.04 eV, as a mean over polarisations. That is summed over the 2 transitions within about 0.03 eV of the lowest. The first transition at that point whose mean Kane energy is 1 eV or more lies 0.74 eV higher.", "The polarisations' onsets lie close together: their spread, from where one reaches 1 per μm to where all do, is 0.04 eV.", "Up to 12 eV, the mean ε₂, smoothed by 0.1 eV, has peaks of 6.6 at 6.7 eV and 2.0 at 8.7 eV.", "Spin–orbit coupling, which is left out, narrows the least direct gap by 0.06 eV, and may move the onsets by as much."]}, "run_times": {"this_property": ["HSE06 single point with band energies (34 atoms, 12 k-points, bands at 10 k-points): 37 s on 16 vCPUs (AMD EPYC).", "r²SCAN single point with independent-particle optics (34 atoms, 40 k-points, 250 bands, k·p interpolation between the k-points): 47 s on 16 vCPUs (AMD EPYC).", "r²SCAN single point with independent-particle optics (34 atoms, 40 k-points, 1 k-point for the optics, 88 empty bands): 22 s on 16 vCPUs (AMD EPYC).", "Together these used 28 vCPU-minutes."]}}